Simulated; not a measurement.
{"formula": "Ca3Bi2O7", "space_group": "Cmc2_1", "property": "relaxed structure and formation energy", "method": {"name": "r²SCAN", "program": "dft", "known_error": "On oxides and halides in our tests, it missed measured formation enthalpies by 0.07 eV per atom and volumes by 1% on average. Its competing phases and elements may have used any of our builds. Put on one zero, their energies agreed within 0.13 meV per atom in nine of ten, but about one magnetic run in fifty ended in another state."}, "notes": ["The values with spin–orbit coupling rest on a further run, with no atom moved. All the others leave it out. In our tests on four compounds of Pb, formation energies lay 0.12 eV per atom below measured enthalpies on average without the coupling, and 0.03 below with it.", "The hull is built from a list of measured and predicted phases of these elements, in the same method. Most of those were relaxed by a learned potential and then loosely by DFT, which in a few left the potential's cell as it was.", "Without spin–orbit coupling, which lowers free atoms of Tl, Pb, Bi and Po, the cohesive energy is too high.", "The states at the Fermi level are averaged over about 0.1 eV.", "A label such as Ca1 counts that element's sites, in the structure's order.", "The formation energy is relative to fcc Ca, rhombohedral Bi and O₂ molecules.", "Our list of phases has no other structure of this formula, so none was compared.", "The relaxed crystal is itself among the listed phases, one from the Materials Project."], "caution": "Some of these results are doubtful; see the notes after them.", "values": {"formation_energy_eV_per_atom": -2.162, "energy_above_hull_meV_per_atom": 64, "cohesive_energy_eV_per_atom": 4.72, "band_gap_eV": 0.0, "states_at_fermi_level_per_eV_per_atom": 0.21, "unenhanced_sommerfeld_coefficient_mJ_per_K2_per_mol_of_atoms": 0.49, "density_g_per_cm3": 6.1, "volume_Å3_per_atom": 14.76, "magnetic_order": "none", "formation_energy_with_spin_orbit_eV_per_atom": -2.083, "band_gap_with_spin_orbit_eV": 0.0, "states_at_fermi_level_with_spin_orbit_per_eV_per_atom": 0.2, "dimensions_of_bonding": 3, "is_polar": true, "nearest_neighbours_Å": {"Bi–O": 2.18, "Ca–O": 2.27}, "neighbours": {"Ca1": "8 O (4 at 2.35 to 2.43, 2 at 2.76 and 2 at 3.12 Å) [1 more O at 3.68 Å]", "Ca2": "6 O at 2.27 to 2.71 Å [CaO₆ octahedron, uneven bonds, angles 72 to 111°]", "Bi": "6 O at 2.18 to 2.28 Å [BiO₆ octahedron, angles 85 to 97°]", "O1": "2 Bi at 2.28 Å and 2 Ca at 2.35 and 2.43 Å", "O2": "2 Bi at 2.22 and 2.26 Å and 3 Ca (1 at 2.37, 1 at 2.71 and 1 at 2.76 Å)", "O3": "2 Bi at 2.20 and 2.23 Å and 3 Ca (1 at 2.36, 1 at 2.61 and 1 at 3.12 Å)", "O4": "1 Bi at 2.18 Å and 3 Ca (1 at 2.27, 1 at 2.28 and 1 at 2.37 Å)"}, "shortest_distances_of_other_pairs_Å": {"Ca–Bi": 3.21, "Ca–Ca": 3.63}, "lowest_mixture_of_other_formulas": [{"formula": "Ca4Bi2O9", "space_group": "P2_1/c", "share_of_atoms": 0.625, "formation_energy_eV_per_atom": -2.258, "structure_is_by_analogy": true}, {"formula": "CaBi2O4", "space_group": "C2/c", "share_of_atoms": 0.292, "formation_energy_eV_per_atom": -1.875, "structure_is_from": "the Materials Project"}, {"formula": "CaO", "space_group": "Fm-3m", "share_of_atoms": 0.083, "formation_energy_eV_per_atom": -3.219, "structure_is_from": "the Materials Project"}], "energy_above_that_mixture_meV_per_atom": 64}, "structure": {"cell": {"a": 20.144, "b": 5.811, "c": 6.051}, "sites": [["Ca", "4a", 0, 0.2299, 0], ["Ca", "8b", 0.1958, 0.2394, 0.1231], ["Bi", "8b", 0.1039, 0.2548, 0.5566], ["O", "4a", 0, 0.3892, 0.6286], ["O", "8b", 0.0772, 0.0591, 0.2464], ["O", "8b", 0.135, 0.444, 0.8538], ["O", "8b", 0.2047, 0.1306, 0.4993]], "relaxed_in": "r²SCAN", "before_relaxation": {"source": "a calculated one from the Materials Project", "space_group": "Cmc2_1", "cell": {"a": 20.18, "b": 5.821, "c": 6.066}, "sites": [["Ca", "4a", 0, 0.2296, 0], ["Ca", "8b", 0.1956, 0.2403, 0.124], ["Bi", "8b", 0.1038, 0.2545, 0.5566], ["O", "4a", 0, 0.3886, 0.6293], ["O", "8b", 0.0773, 0.0598, 0.2468], ["O", "8b", 0.1351, 0.4444, 0.8537], ["O", "8b", 0.2047, 0.1305, 0.4998]]}}, "notes_on_the_results": {"notes": ["A learned potential took the relaxation's first steps, and DFT finished it. Its relaxation looked for no distortion of lower symmetry, except any that an order of spins or orbitals brings. A separate calculation of its harmonic phonons, in the same method, gave an imaginary mode. That may mean that the crystal would distort at 0 K, but in a metal or a magnet it can also be only an error of that calculation. These values are for the structure as given.", "Through its 8 O, Ca1 shares faces with 2 Bi, edges with 4 Ca and 4 Bi, and corners with 6 Ca and 2 Bi. Through its 6 O, Ca2 shares a face with 1 Bi, edges with 1 Ca and 2 Bi, and corners with 10 Ca (Ca–O–Ca 106 to 152°) and 2 Bi. Through its 6 O, Bi shares faces with 2 Ca, edges with 4 Ca, and corners with 3 Ca and 5 Bi (Bi–O–Bi 134 to 142°).", "No moments survive from a start with parallel spins.", "By the formula's charges, its Bi has a partly filled s shell, so in the real crystal those ions may split into two valences and open a gap. In our tests BaBiO₃, SrBiO₃ and BiO₂ were metals with one Bi site, but had gaps in lower forms with two."]}, "run_times": {"relaxation_and_ground_state": ["The learned potential PET-MAD, first guess at the structure, which DFT may not use (24 atoms): 13 s on 4 vCPUs (Intel Xeon).", "r²SCAN single point, 2 runs (24 atoms): 20 s (75 k-points, light settings) and 55 s (36 k-points, spin-polarised) on 4 vCPUs (AMD EPYC).", "r²SCAN single point, 2 runs (24 atoms): 15 s (75 k-points, spin-polarised, light settings) and 26 s (280 k-points) on 16 vCPUs (AMD EPYC).", "r²SCAN relaxation (24 atoms, 144 k-points, 5 steps): 25 s on 16 vCPUs (Intel Xeon).", "r²SCAN single point with band energies (24 atoms, 189 k-points, bands at 116 k-points): 44 s on 16 vCPUs (AMD EPYC).", "r²SCAN single point with density of states (24 atoms, 75 k-points, 600-point k-mesh for the density of states): 25 s on 16 vCPUs (AMD EPYC).", "r²SCAN+SOC single point with density of states (24 atoms, 75 k-points, 600-point k-mesh for the density of states): 2.7 min on 16 vCPUs (AMD EPYC).", "Together these used 85 vCPU-minutes."]}}